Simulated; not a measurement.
{"formula": "La2NiGaSe5", "space_group": "Cmc2_1", "property": "orbital make-up of the electronic states", "method": {"name": "r²SCAN, with Löwdin's projections of the states", "program": "our DFT code", "known_error": "In our tests on 61 crystals, our DFT code and VASP agreed within 0.05 eV on a centre and 1 point on a share nine times in ten, but another choice of orbitals often changes a share by 10 to 60% of itself, and typically moves a centre by 0.1 eV, or by 0.3 for an early metal's d and 0.7 for a metal's p."}, "notes": ["Our DFT code projects the states on free atoms' orbitals, made orthogonal by Löwdin's method, and our own script averages over energy, so counts and shares are approximate.", "A shell's centre is the mean energy of the middle 80% of its filled states, over all its element's atoms, and its marks are the means around their 10% and 90% points. Its count includes its share of the bonds, so a formally empty shell has one too.", "Energies are from the valence-band top, and states are counted down to −12 eV, or −17 for La 5d, Ga 4s, Ga 4p and Se 4p. A shell may have gaps between its marks, so its centre is a mean and needn't be a level. Weight in a distant band can pull a mark far out, and the centre too.", "The shares of the highest filled and the lowest empty state are means over any states that are degenerate with them. Those within 0.3 eV can differ, since a flatter band nearby can outweigh that state.", "The rest of the states lies in shells that aren't named, such as most elements' outer s, or in no orbital, as between the atoms. Most metals' empty p shells aren't projected on, so their neighbours' counts and shares take in part of that weight.", "The d shell of La is wide enough to take in part of the neighbours' states, so its weight in the filled states can be too high.", "The f shell of La is empty in the free atom, so its count is mixed in from other states, and its weight in the filled states depends much on the projection.", "These states are calculated without spin–orbit coupling, which would split Se 4p.", "The remaining notes are on the crystal's structure and ground state.", "r²SCAN can choose the wrong magnetic order, or give one to a crystal that really has none."], "caution": "The crystal's structure or ground state is in some doubt; see the notes after the results.", "values": {"filled_shells": {"La 5d": {"electrons_per_atom": 1.8, "centre_eV": null, "lower_mark_eV": null, "upper_mark_eV": -0.9}, "La 4f": {"electrons_per_atom": 0.2, "centre_eV": -1.87, "lower_mark_eV": -3.8, "upper_mark_eV": -0.3}, "Ni 3d": {"electrons_per_atom": 8.7, "centre_eV": -1.96, "lower_mark_eV": -3.8, "upper_mark_eV": -0.6}, "Ga 4s": {"electrons_per_atom": 1.1, "centre_eV": -7.68, "lower_mark_eV": -13.8, "upper_mark_eV": -4.3}, "Ga 4p": {"electrons_per_atom": 1.7, "centre_eV": null, "lower_mark_eV": null, "upper_mark_eV": -2.3}, "Se 4p": {"electrons_per_atom": 4.6, "centre_eV": -2.96, "lower_mark_eV": -5.0, "upper_mark_eV": -1.2}}, "shares_within_0.3_eV_of_the_valence_band_top_percent": {"Ni 3d": 45, "Se 4p": 36, "La 5d": 10, "La 4f": 5, "the rest": 4}, "shares_within_0.3_eV_of_the_conduction_band_bottom_percent": {"Ni 3d": 55, "Se 4p": 18, "Ga 4s": 10, "La 5d": 5, "Ga 4p": 3, "La 4f": 2, "the rest": 7}, "shares_of_the_highest_filled_state_percent": {"Se 4p": 44, "Ni 3d": 42, "La 4f": 7, "La 5d": 4, "the rest": 3}, "shares_of_the_lowest_empty_state_percent": {"Ni 3d": 48, "Se 4p": 17, "Ga 4s": 16, "Ga 4p": 5, "La 5d": 5, "La 4f": 1, "the rest": 8}}, "structure": {"cell": {"a": 4.137, "b": 18.22, "c": 11.831}, "sites": [["La", "4a", 0, 0.1089, 0], ["La", "4a", 0, 0.1352, 0.3764], ["Ni", "4a", 0, 0.2669, 0.536], ["Ga", "4a", 0, 0.4247, 0.2327], ["Se", "4a", 0, 0.0499, 0.6249], ["Se", "4a", 0, 0.3102, 0.3392], ["Se", "4a", 0, 0.294, 0.028], ["Se", "4a", 0, 0.3602, 0.6789], ["Se", "4a", 0, 0.5039, 0.3988]], "relaxed_in": "r²SCAN", "starting_structure": "a calculated one from the Alexandria database"}, "ground_state": {"method": "r²SCAN", "program": "our DFT code", "energy_above_hull_meV_per_atom": 90, "magnetic_order": "antiferromagnetic"}, "notes_on_the_results": {"notes": ["Part of La 5d lies far down, among the s bands, which pull its lower mark down to −10.9 eV, and can pull its centre too, which comes out at −3.50 eV, so neither is given as a value.", "Part of Ga 4p lies far down, among the s bands, which pull its lower mark down to −13.3 eV, and can pull its centre too, which comes out at −6.17 eV, so neither is given as a value.", "The remaining notes are on the crystal's structure and ground state.", "Calculated moments can open a gap as narrow as this crystal's in one that is really a metal, as r²SCAN's do in TaSe₂, though a real gap may also be wider."]}, "run_times": {"this_property": ["Our DFT code, r²SCAN single point with density of states (36 atoms, 48 k-points, 210-point k-mesh for the density of states, spin-polarised): 12 min on 16 vCPUs (AMD EPYC)."]}}